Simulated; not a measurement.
{"formula": "Ca5Au2Sb5", "space_group": "C2/m", "property": "relaxed structure and formation energy", "method": {"name": "r²SCAN+rVV10", "program": "dft"}, "notes": ["The values with spin–orbit coupling rest on a further run, with no atom moved. All the others leave it out.", "The hull is built from a list of measured and predicted phases of these elements, in the same method. Most of those were relaxed by a learned potential and then loosely by DFT, which in a few left the potential's cell as it was.", "In our tests the cohesive energies of 22 transition metals missed by 0.4 eV per atom on average, and a compound carries its elements' errors in proportion.", "The states at the Fermi level are averaged over about 0.1 eV.", "A label such as Ca1 counts that element's sites, in the structure's order.", "The formation energy is relative to fcc Ca, fcc Au and rhombohedral Sb.", "Our list of phases has no other structure of this formula, so none was compared."], "structure": {"cell": {"a": 16.183, "b": 4.492, "c": 11.906, "beta": 130.56}, "sites": [["Ca", "2a", 0, 0, 0], ["Ca", "4i", 0.1039, 0, 0.4081], ["Ca", "4i", 0.191, 0, 0.817], ["Au", "4i", 0.3629, 0, 0.7543], ["Sb", "2d", 0, 0.5, 0.5], ["Sb", "4i", 0.2569, 0, 0.3245], ["Sb", "4i", 0.4281, 0, 0.1339]], "relaxed_in": "r²SCAN+rVV10", "before_relaxation": {"source": "a calculated one from the Alexandria database", "space_group": "C2/m", "cell": {"a": 16.352, "b": 4.544, "c": 11.994, "beta": 130.46}, "sites": [["Ca", "2a", 0, 0, 0], ["Ca", "4i", 0.104, 0, 0.4077], ["Ca", "4i", 0.192, 0, 0.8182], ["Au", "4i", 0.3635, 0, 0.7569], ["Sb", "2d", 0, 0.5, 0.5], ["Sb", "4i", 0.2577, 0, 0.3248], ["Sb", "4i", 0.4285, 0, 0.1369]]}}, "values": {"formation_energy_eV_per_atom": -0.947, "energy_above_hull_meV_per_atom": 53, "cohesive_energy_eV_per_atom": 3.67, "band_gap_eV": 0.0, "states_at_fermi_level_per_eV_per_atom": 0.31, "unenhanced_sommerfeld_coefficient_mJ_per_K2_per_mol_of_atoms": 0.72, "density_g_per_cm3": 6.08, "volume_Å3_per_atom": 27.4, "magnetic_order": "none", "formation_energy_with_spin_orbit_eV_per_atom": -0.95, "band_gap_with_spin_orbit_eV": 0.0, "states_at_fermi_level_with_spin_orbit_per_eV_per_atom": 0.3, "dimensions_of_bonding": 3, "is_polar": false, "nearest_neighbours_Å": {"Au–Sb": 2.71, "Sb–Sb": 3.03, "Ca–Au": 3.18, "Ca–Sb": 3.18}, "neighbours": {"Ca1": "4 Au at 3.18 Å and 6 Sb at 3.37 Å", "Ca2": "7 Sb at 3.21 to 3.42 Å, 3 Au (2 at 3.23 and 1 at 3.48 Å) and 1 Ca at 3.65 Å", "Ca3": "7 Sb (5 at 3.18 to 3.25 and 2 at 3.70 Å), 1 Au at 3.32 Å and 1 Ca at 3.65 Å", "Au": "3 Sb at 2.71 Å and 6 Ca at 3.18 to 3.48 Å", "Sb1": "2 Sb at 3.03 Å (180° apart) and 8 Ca (4 at 3.39 and 4 at 3.70 Å)", "Sb2": "2 Au at 2.71 Å (112° apart), 1 Sb at 3.03 Å and 6 Ca at 3.21 to 3.37 Å", "Sb3": "1 Au at 2.71 Å and 7 Ca at 3.18 to 3.42 Å"}, "lowest_mixture_of_other_formulas": [{"formula": "CaSb", "space_group": "P-62m", "share_of_atoms": 0.5, "formation_energy_eV_per_atom": -1.09, "structure_is_by_analogy": true}, {"formula": "CaAuSb", "space_group": "P6_3mc", "share_of_atoms": 0.5, "formation_energy_eV_per_atom": -0.91, "structure_is_from": "OQMD"}], "energy_above_that_mixture_meV_per_atom": 53}, "notes_on_the_results": {"notes": ["DFT reaches this structure both by itself and after a learned potential has taken the relaxation's first steps. No distortion of lower symmetry was looked for, except any that an order of spins or orbitals brings, so the crystal may be unstable against one.", "No moments survive from a start with parallel spins."], "on_the_method": {"known_error": "On compounds with a large volume per atom in our tests, it missed measured formation enthalpies by 0.06 eV per atom and volumes by 1.7% on average. Its competing phases and elements may have used any of our builds. Put on one zero, their energies agreed within 0.13 meV per atom in nine of ten, but about one magnetic run in fifty ended in another state."}}, "run_times": {"relaxation_and_ground_state": ["The learned potential PET-MAD, first guess at the structure, which DFT may not use (12 atoms): 10 s on 4 vCPUs (Intel Xeon).", "r²SCAN+rVV10 single point, 2 runs (12 atoms, 30 k-points, spin-polarised): 19 to 21 s each on 4 vCPUs (AMD EPYC).", "r²SCAN+rVV10 single point, 3 runs (12 atoms): from 8 s (120 k-points, light settings) to 15 s (288 k-points) on 16 vCPUs (AMD EPYC), summing to 34 s.", "r²SCAN+rVV10 relaxation, 2 runs (12 atoms): 10 s (48 k-points, 5 steps) and 19 s (135 k-points, 6 steps) on 16 vCPUs (AMD EPYC).", "r²SCAN+rVV10 single point with band energies (12 atoms, 160 k-points, bands at 180 k-points): 29 s on 16 vCPUs (AMD EPYC).", "r²SCAN+rVV10 single point with density of states (12 atoms, 81 k-points, 648-point k-mesh for the density of states): 24 s on 16 vCPUs (AMD EPYC).", "r²SCAN+rVV10+SOC single point with density of states (12 atoms, 81 k-points, 648-point k-mesh for the density of states): 73 s on 16 vCPUs (AMD EPYC).", "Together these used 54 vCPU-minutes."]}}